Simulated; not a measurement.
{"formula": "Sc4PdAl", "space_group": "F-43m", "property": "relaxed structure and formation energy", "method": {"name": "r²SCAN", "program": "dft", "known_error": "On alloys and other crystals with few anions or none in our tests, it missed measured formation enthalpies by 0.05 eV per atom and volumes by 1.5% on average. Its competing phases and elements may have used any of our builds. Put on one zero, their energies agreed within 0.13 meV per atom in nine of ten, but about one magnetic run in fifty ended in another state."}, "notes": ["A learned potential took the relaxation's first steps, and DFT finished it. No distortion of lower symmetry was looked for, except any that an order of spins or orbitals brings, so the crystal may be unstable against one.", "The hull is built from a list of measured and predicted phases of these elements, in the same method. Most of those were relaxed by a learned potential and then loosely by DFT, which in a few left the potential's cell as it was.", "In our tests the cohesive energies of 22 transition metals missed by 0.4 eV per atom on average, and a compound carries its elements' errors in proportion.", "The states at the Fermi level are averaged over about 0.1 eV.", "A label such as Sc1 counts that element's sites, in the structure's order.", "The formation energy is relative to hcp Sc (ferromagnetic in r²SCAN, unlike the real metal; the moments lower that metal by about 40 meV per Sc atom), fcc Pd (ferromagnetic in r²SCAN, unlike the real metal; the moments lower that metal by about 10 meV per Pd atom) and fcc Al.", "Our list of phases has no other structure of this formula, so none was compared."], "caution": "Some of these results are doubtful; see the notes after them.", "values": {"formation_energy_eV_per_atom": -0.511, "energy_above_hull_meV_per_atom": 8, "cohesive_energy_eV_per_atom": 4.48, "band_gap_eV": 0.0, "states_at_fermi_level_per_eV_per_atom": 0.84, "unenhanced_sommerfeld_coefficient_mJ_per_K2_per_mol_of_atoms": 1.98, "density_g_per_cm3": 4.08, "volume_Å3_per_atom": 21.23, "magnetic_order": "ferromagnetic", "kind_of_order_is_decided_in_this_method": true, "net_moment_μB_per_formula_unit": 0.86, "dimensions_of_bonding": 3, "is_polar": false, "nearest_neighbours_Å": {"Sc–Pd": 2.69, "Al–Al": 2.92, "Sc–Al": 3.03}, "neighbours": {"Sc1": "3 Pd at 2.69 Å, 3 Al at 3.03 Å and 6 Sc (3 at 3.27 and 3 at 3.30 Å) [icosahedron]", "Sc2": "2 Al at 3.03 Å, 2 Pd at 3.27 Å and 10 Sc (2 at 3.27, 4 at 3.31 and 4 at 3.36 Å)", "Sc3": "2 Pd at 2.69 Å (155° apart), 2 Al at 3.22 Å and 10 Sc (2 at 3.30, 4 at 3.36 and 4 at 3.44 Å)", "Pd": "9 Sc (6 at 2.69 and 3 at 3.27 Å)", "Al": "3 Al at 2.92 Å and 9 Sc (6 at 3.03 and 3 at 3.22 Å) [icosahedron]"}, "shortest_distances_of_other_pairs_Å": {"Pd–Pd": 3.71}, "lowest_mixture_of_other_formulas": [{"formula": "Sc2Al", "space_group": "P6_3/mmc", "share_of_atoms": 0.5, "formation_energy_eV_per_atom": -0.376, "structure_is_from": "the Materials Project"}, {"formula": "Sc2Pd", "space_group": "Fd-3m", "share_of_atoms": 0.5, "formation_energy_eV_per_atom": -0.662, "structure_is_from": "the Materials Project"}], "energy_above_that_mixture_meV_per_atom": 8}, "structure": {"cell": {"a": 12.678}, "sites": [["Sc", "16e", 0.1084, 0.1084, 0.1084], ["Sc", "24f", 0.3154, 0, 0], ["Sc", "24g", 0.5582, 0.25, 0.25], ["Pd", "16e", 0.8966, 0.8966, 0.8966], ["Al", "16e", 0.3315, 0.3315, 0.3315]], "relaxed_in": "r²SCAN", "before_relaxation": {"source": "a calculated one from the Alexandria database", "space_group": "F-43m", "cell": {"a": 12.68}, "sites": [["Sc", "16e", 0.1104, 0.1104, 0.1104], ["Sc", "24f", 0.3153, 0, 0], ["Sc", "24g", 0.5599, 0.25, 0.25], ["Pd", "16e", 0.8983, 0.8983, 0.8983], ["Al", "16e", 0.3318, 0.3318, 0.3318]]}}, "notes_on_the_results": {"notes": ["The relaxed crystal is itself among the listed phases, one from Alexandria.", "DFT often gives a metal weak moments that the real one lacks, so this one's may not be real."]}, "run_times": {"relaxation_and_ground_state": ["The learned potential PET-MAD, first guess at the structure, which DFT may not use (24 atoms): 9 s on 4 vCPUs (AMD EPYC).", "r²SCAN single point, 2 runs (24 atoms): 25 s (5×5×5 k-mesh, light settings) and 58 s (3×3×3 k-mesh, spin-polarised) on 4 vCPUs (Intel Xeon).", "r²SCAN single point, 12 runs (spin-polarised): from 36 s (24 atoms, 5×5×5 k-mesh, light settings) to 4.3 min (48 atoms, 54 k-points, light settings) on 16 vCPUs (Intel Xeon), summing to 24 min.", "r²SCAN relaxation (24 atoms, 5×5×5 k-mesh, spin-polarised, 5 steps): 56 s on 16 vCPUs (Intel Xeon).", "r²SCAN single point with band energies (24 atoms, 6×6×6 k-mesh, bands at 32 k-points, spin-polarised): 88 s on 16 vCPUs (Intel Xeon).", "Together these used 7.1 vCPU-hours."]}}